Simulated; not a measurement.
{"formula": "CoGe", "space_group": "C2/m", "property": "phonon spectrum", "method": {"name": "harmonic phonons by finite displacements in r²SCAN", "program": "The DFT code for the forces and phonopy 4.13 for the interpolation, with our own scripts for the force constants and sums", "known_error": "In our tests on crystals that r²SCAN makes metals without moments, the entropy at 298 K was typically 2% from the measured one and at worst 13% too low (13 crystals), the highest optical frequency at Γ, without any longitudinal shift, typically 4% and at worst 14% (14), and the zone's boundary wasn't tested."}, "notes": ["The force constants are from frozen waves at 14 distinct wavevectors, on a superlattice that is at least 12 Å across.", "The electrons are smeared by 0.15 eV, which weakens any anomaly that comes from the Fermi surface.", "The sums over the modes are given whether or not the crystal survives to each temperature, and leave out anharmonicity, thermal expansion and the electrons' part.", "The k-points can move a metal's low modes far: in our tests a denser mesh raised one by half in one metal, and made a large imaginary one real in another.", "An instability that the Fermi surface causes between the calculated wavevectors could be missed, as could a weak one to a uniform strain.", "The Debye temperature is that of a Debye spectrum with the same mean frequency, and can lie far from the usual one, which rests on the sound waves.", "The dispersion's lines are in the reciprocal axes of the conventional cell, and run from Γ up to the wave that doubles the primitive cell. A point with * is interpolated, which is least sure for the lowest branches, and can make a real mode imaginary.", "Wavevectors q are in the reciprocal axes of the conventional cell.", "The remaining notes are on the crystal's structure and ground state.", "r²SCAN puts the magnetic metals Cr, Fe and Co too low in energy beside many of their compounds, so one that has been made can seem unstable, most of all where that element is among its competing phases."], "caution": "The crystal's structure or ground state is in some doubt; see the notes after the results.", "structure": {"cell": {"a": 11.608, "b": 3.715, "c": 4.873, "beta": 99.31}, "sites": [["Co", "2a", 0, 0, 0], ["Co", "2c", 0, 0, 0.5], ["Co", "4i", 0.1955, 0, 0.3253], ["Ge", "4i", 0.1838, 0, 0.8179], ["Ge", "4i", 0.4312, 0, 0.7197]], "relaxed_in": "r²SCAN", "starting_structure": "a calculated one from the Materials Project"}, "values": {"has_imaginary_modes": false, "highest_frequency_cm-1": 388, "optical_frequencies_at_gamma_cm-1": [115, 127, 136, 138, 143, 167, 174, 184, 191, 194, 200, 208, 213, 238, 241, 262, 268, 290, 298, 333, 361], "frequencies_at_zone_boundary_cm-1": {"q = (1/2, 1/2, 1/2)": [58, 94, 105, 120, 123, 140, 150, 153, 170, 178, 188, 191, 207, 207, 219, 226, 247, 249, 254, 255, 256, 275, 348, 348], "q = (1, 0, 0)": [60, 93, 94, 105, 110, 138, 143, 151, 155, 162, 173, 181, 194, 206, 219, 222, 230, 239, 262, 271, 290, 292, 334, 359], "q = (1/2, 1/2, 0)": [79, 96, 100, 113, 123, 133, 141, 146, 150, 154, 180, 184, 194, 219, 222, 229, 240, 257, 258, 273, 273, 281, 298, 388], "q = (0, 0, 1/2)": [79, 95, 98, 110, 144, 147, 156, 159, 164, 164, 177, 185, 193, 200, 203, 214, 220, 231, 258, 262, 315, 316, 317, 320], "q = (1, 0, 1/2)": [91, 101, 103, 127, 132, 133, 140, 146, 161, 167, 177, 196, 196, 213, 216, 222, 223, 226, 252, 252, 311, 316, 317, 318]}, "dispersion_cm-1": {"(ζ, 0, 0)": {"ζ = 0": [0, 0, 0, 115, 127, 136, 138, 143, 167, 174, 184, 191, 194, 201, 208, 213, 238, 241, 262, 268, 290, 298, 333, 361], "ζ = 1/4*": [21, 26, 38, 115, 125, 134, 140, 143, 165, 175, 177, 197, 198, 200, 208, 210, 234, 246, 259, 269, 290, 297, 333, 361], "ζ = 1/2": [41, 51, 72, 113, 120, 132, 142, 143, 164, 169, 175, 197, 199, 204, 207, 211, 231, 252, 253, 270, 291, 295, 334, 360], "ζ = 3/4*": [55, 74, 97, 109, 111, 133, 143, 144, 164, 164, 174, 187, 195, 205, 216, 216, 230, 245, 259, 271, 291, 293, 334, 359], "ζ = 1": [60, 93, 94, 105, 110, 138, 143, 151, 155, 162, 173, 181, 194, 206, 219, 222, 230, 239, 262, 271, 290, 292, 334, 359]}, "(0, ζ, 0)": {"ζ = 0": [0, 0, 0, 115, 127, 136, 138, 143, 167, 174, 184, 191, 194, 201, 208, 213, 238, 241, 262, 268, 290, 298, 333, 361], "ζ = 1/4*": [67, 77, 100, 116, 120, 130, 136, 144, 152, 157, 174, 188, 195, 209, 221, 237, 239, 250, 256, 257, 276, 284, 322, 378], "ζ = 1/2": [80, 86, 114, 114, 122, 128, 144, 145, 146, 154, 182, 186, 195, 216, 224, 228, 242, 255, 258, 273, 275, 280, 298, 388], "ζ = 3/4*": [48, 99, 109, 113, 132, 134, 143, 150, 152, 159, 166, 183, 195, 218, 220, 233, 244, 244, 251, 258, 279, 285, 318, 378], "ζ = 1": [60, 93, 94, 105, 110, 138, 143, 151, 155, 162, 173, 181, 194, 206, 219, 222, 230, 239, 262, 271, 290, 292, 334, 359]}, "(0, 0, ζ)": {"ζ = 0": [0, 0, 0, 115, 127, 136, 138, 143, 167, 174, 184, 191, 194, 201, 208, 213, 238, 241, 262, 268, 290, 298, 333, 361], "ζ = 1/8*": [28, 29, 53, 121, 125, 126, 143, 148, 163, 177, 182, 191, 196, 199, 208, 213, 235, 243, 257, 269, 291, 300, 331, 357], "ζ = 1/4*": [52, 58, 94, 121, 121, 132, 144, 154, 161, 174, 180, 191, 196, 200, 207, 214, 227, 246, 247, 268, 295, 305, 326, 347], "ζ = 3/8*": [71, 84, 99, 116, 140, 146, 146, 153, 165, 166, 176, 192, 194, 201, 204, 216, 218, 236, 252, 266, 305, 311, 320, 334], "ζ = 1/2": [79, 95, 98, 110, 144, 147, 156, 159, 164, 164, 177, 185, 193, 200, 203, 214, 220, 231, 258, 262, 315, 316, 317, 320]}}, "density_of_states": {"bin_width_cm-1": 20, "percent_of_modes": [0, 0, 1, 3, 4, 8, 9, 11, 8, 8, 10, 8, 11, 7, 4, 2, 3, 2, 2, 1]}, "mean_frequency_cm-1": 197, "mean_frequency_by_element_cm-1": {"Co": 216, "Ge": 177}, "debye_temperature_of_the_mean_frequency_K": 377, "widest_gap_cm-1": 0, "zero_point_energy_meV_per_atom": 36.6, "vibrational_free_energy_meV_per_atom": {"50 K": 36, "100 K": 34, "200 K": 19, "298 K": -7, "600 K": -127, "1000 K": -346}, "vibrational_entropy_J_per_K_mol_atoms": {"50 K": 1.9, "100 K": 8.2, "200 K": 20.5, "298 K": 29.3, "600 K": 46.0, "1000 K": 58.5}, "isochoric_heat_capacity_J_per_K_mol_atoms": {"50 K": 4.9, "100 K": 13.7, "200 K": 20.9, "298 K": 23.0, "600 K": 24.4, "1000 K": 24.8}, "isochoric_specific_heat_at_298_K_J_per_g_K": 0.349, "mean_on_site_force_constant_N_per_m": {"Co": 181, "Ge": 155}, "rms_displacement_along_one_axis_at_298_K_Å": {"Co": 0.069, "Ge": 0.075}, "rms_displacement_along_one_axis_at_0_K_Å": {"Co": 0.039, "Ge": 0.04}, "rms_displacement_by_axis_at_298_K_Å": {"Co": {"a": 0.069, "b": 0.071, "c": 0.066}, "Ge": {"a": 0.077, "b": 0.073, "c": 0.073}}}, "measured": ["Measured on CoGe (P213): Debye temperature 403 K (calorimetric, T^3 term of the low-temperature heat capacity)."], "ground_state": {"method": "r²SCAN", "program": "dft", "energy_above_hull_meV_per_atom": 58, "magnetic_order": "none"}, "notes_on_the_results": {"notes": ["The zone's boundary is listed only where a wave doubles the cell. The softest mode there has 66% of its kinetic energy on Ge and 34% on Co. Ge moves furthest.", "The spectrum has no gap wider than 6 cm⁻¹.", "The remaining notes are on the crystal's structure and ground state.", "The crystal lies 58 meV per atom above another structure of this formula, one built by analogy with a form of NiGe, in space group Pnma."]}, "run_times": {"this_property": ["r²SCAN single point, 153 runs: from 18 s (8 atoms, 1,024 k-points) to 5.0 min (32 atoms, 256 k-points) on 16 vCPUs, summing to 5.7 h.", "phonopy, phonon spectrum and thermal properties from given force constants (8 atoms): 2 s on 4 vCPUs (AMD EPYC).", "phonopy, phonon density of states from given force constants (8 atoms): 2 s on 4 vCPUs (AMD EPYC).", "phonopy, phonon dispersion from given force constants (8 atoms): 1 s on 4 vCPUs (AMD EPYC).", "Together these used 90 vCPU-hours."]}}